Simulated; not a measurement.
{"formula": "K2P2S6", "space_group": "Immm", "property": "Seebeck coefficient against doping and temperature", "of": {"carriers": "holes"}, "method": {"name": "Boltzmann equation at a constant relaxation time, on r²SCAN's bands with spin–orbit coupling and without rVV10", "program": "The DFT code and BoltzTraP2 26.3.1", "known_error": "In our only tests with gaps over 1 eV in r²SCAN, on three oxides and TiCoSb, whose gaps reach 2.2 eV, it fell short of all 14 measured coefficients, typically by a third."}, "notes": ["BoltzTraP2 interpolated the bands from 184 k-points that symmetry leaves distinct, and misses further points near the edges by about 1 meV.", "Each mass is that of one parabolic band with as many holes and the same conductivity or Seebeck coefficient.", "While one sign of carrier conducts, the coefficient depends on how the relaxation time changes with energy, and not on its length. The second set of values has scattering in proportion to the density of states, which in doped crystals missed measurements by more, nearly always falling short, and sometimes had the wrong sign.", "The highest power factor is sought among the dopings of 10¹⁷ to 10²¹ per cm³ that give the coefficient the carriers' own sign, and leave the Fermi level within 0.5 eV of the gap.", "Doping only moves the Fermi level in the static crystal's bands, which is crude at 10²¹ per cm³. Phonon drag and polarons are left out, and whether the crystal can be so doped or so heated isn't calculated.", "The remaining notes are on the crystal's structure and ground state.", "The gap in r²SCAN+rVV10 is typically 20 to 30% too narrow, by our tests."], "caution": "Some of these results are doubtful; see the notes after them.", "structure": {"cell": {"a": 6.828, "b": 8.12, "c": 9.082}, "sites": [["K", "4g", 0, 0.2581, 0], ["P", "4i", 0, 0, 0.3383], ["S", "4h", 0, 0.1926, 0.5], ["S", "8m", 0.2478, 0, 0.2267]], "relaxed_in": "r²SCAN+rVV10", "starting_structure": "a calculated one from the Materials Project"}, "values": {"net_doping_per_cm3": [1e+18, 1e+19, 1e+20, 1e+21], "seebeck_coefficient_microvolt_per_K": {"300 K": [622, 424, 227, 53], "600 K": [685, 487, 289, 103], "900 K": [728, 529, 332, 144]}, "seebeck_coefficient_with_scattering_by_density_of_states_microvolt_per_K": {"300 K": [601, 403, 211, 40], "600 K": [663, 464, 266, 68], "900 K": [693, 495, 296, 96]}, "seebeck_coefficient_by_axis_microvolt_per_K": {"a": {"300 K": [622, 424, 227, 55], "600 K": [688, 489, 292, 106], "900 K": [731, 533, 335, 147]}, "b": {"300 K": [621, 422, 226, 57], "600 K": [695, 497, 300, 130], "900 K": [762, 564, 368, 194]}, "c": {"300 K": [620, 422, 225, 47], "600 K": [679, 481, 282, 91], "900 K": [716, 518, 320, 128]}}, "conductivity_over_relaxation_time_1e18_per_ohm_m_s": {"300 K": [0.027, 0.27, 2.7, 23], "600 K": [0.024, 0.24, 2.4, 21], "900 K": [0.021, 0.21, 2.1, 18]}, "conductivity_over_relaxation_time_by_axis_1e18_per_ohm_m_s": {"a": {"300 K": [0.053, 0.53, 5.2, 47], "600 K": [0.049, 0.48, 4.8, 43], "900 K": [0.043, 0.42, 4.2, 37]}, "b": {"300 K": [0.0025, 0.025, 0.25, 2.1], "600 K": [0.0023, 0.023, 0.23, 2.1], "900 K": [0.0022, 0.022, 0.22, 2.1]}, "c": {"300 K": [0.025, 0.25, 2.5, 21], "600 K": [0.022, 0.22, 2.2, 18], "900 K": [0.019, 0.19, 1.8, 15]}}, "undoped_seebeck_coefficient_microvolt_per_K": {"900 K": -90}, "undoped_seebeck_coefficient_with_scattering_by_density_of_states_microvolt_per_K": {"900 K": -274}, "undoped_seebeck_coefficient_by_axis_microvolt_per_K": {"a": {"900 K": 191}, "b": {"900 K": -702}, "c": {"900 K": -363}}, "undoped_conductivity_over_relaxation_time_1e18_per_ohm_m_s": {"900 K": 9.6e-05}, "undoped_conductivity_over_relaxation_time_by_axis_1e18_per_ohm_m_s": {"a": {"900 K": 0.00015}, "b": {"900 K": 2.1e-05}, "c": {"900 K": 0.00011}}, "undoped_carriers_of_each_sign_per_cm3": {"900 K": 2100000000000000.0}, "fermi_level_below_the_valence_band_top_eV": {"300 K": [-0.13, -0.07, 0.0, 0.13], "600 K": [-0.3, -0.18, -0.06, 0.12], "900 K": [-0.5, -0.32, -0.14, 0.08]}, "conductivity_mass_in_electron_masses": {"300 K": [1.0, 1.0, 1.1, 1.2], "600 K": [1.2, 1.2, 1.2, 1.3], "900 K": [1.3, 1.3, 1.4, 1.6]}, "seebeck_mass_in_electron_masses": {"300 K": [2.7, 2.7, 2.6, 1.8], "600 K": [2.2, 2.2, 2.2, 1.9], "900 K": [2.0, 2.0, 2.0, 1.9]}, "highest_power_factor_over_relaxation_time_1e10_W_per_m_K2_s": {"300 K": 15, "600 K": 27, "900 K": 39}, "doping_at_that_power_factor_per_cm3": {"300 K": 2e+20, "600 K": 4e+20, "900 K": 7e+20}, "seebeck_coefficient_at_that_power_factor_microvolt_per_K": {"300 K": 169, "600 K": 173, "900 K": 175}, "gap_of_these_bands_eV": 1.92}, "ground_state": {"method": "r²SCAN+rVV10", "program": "dft", "energy_above_hull_meV_per_atom": 0, "magnetic_order": "none"}, "notes_on_the_results": {"notes": ["The bands have a gap of 1.92 eV, against a gap of 1.92 eV without spin–orbit coupling.", "Within 0.3 eV of their top, the valence bands have maxima at a point near k = (0, 0, 0.33) (2 valleys), at Γ (one valley, 0.21 eV lower) and at Γ (one valley, 0.25 eV lower). Here k is in the reciprocal axes of the conventional cell. Valleys with a barrier of under 15 meV between them count as one.", "The undoped values hang on the gap, and the coefficient above all on the assumption that electrons and holes have the same relaxation time. At 900 K they hold only for a perfect crystal, since a real one's defects can outnumber so few carriers. At 900 K the coefficient can be tens of μV/K off, since the sums count no state over 18 kT from the Fermi level. At 300 and 600 K the gap is too wide for the sums to give them.", "The values without an axis are for grains of all orientations side by side. It can conduct under 5% as well along b as it does at best, so the coefficient there is of little use."]}, "run_times": {"this_property": ["r²SCAN single point, 2 runs (10 atoms): 6 s (45 k-points) and 10 s (144 k-points) on 4 vCPUs (AMD EPYC).", "r²SCAN single point with band energies, 2 runs (10 atoms, 45 k-points): 7 s (bands at 16 k-points) and 10 s (bands at 52 k-points) on 4 vCPUs (AMD EPYC).", "r²SCAN+SOC single point with band energies, 3 runs (10 atoms, 45 k-points): from 10 s (bands at 33 k-points) to 18 s (bands at 94 k-points) on 16 vCPUs (AMD EPYC), summing to 44 s.", "BoltzTraP2, band interpolation and Boltzmann transport (10 atoms, 10 bands, 184 irreducible k-points): 5 s on 4 vCPUs (AMD EPYC).", "BoltzTraP2, band interpolation and search for valleys (10 atoms, 10 bands, 184 irreducible k-points): 3 s on 4 vCPUs (AMD EPYC).", "Together these used 14 vCPU-minutes."]}}